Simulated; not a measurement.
{"conductor": "VSi2 (C40)", "space_group": "P6_222 (180)", "shape": "a free-standing (0001) film", "atoms_in_the_bare_cut's_repeat": "V9Si18", "nominal_thickness_nm_at_r²SCAN's_lattice": 1.9, "series": ["The (0001) films of VSi2 (C40)", "Conductors' bare films of about 1.8 nm in thickness"], "about": "The ballistic conductance counts the channels that are open along the current, with the atoms at rest. It's the most that this perfect periodic structure could pass, with ideal contacts, and isn't a resistivity: a real line conducts far less once it's longer than a mean free path, and roughness can scatter its surface's states most.", "method": "Plane-wave PAW DFT in VASP, in r²SCAN, PBEsol and RPBE, at 450 eV, with the datasets Si and V_pv, about 15 Å of vacuum and no dipole correction. The structure is r²SCAN's, and in PBEsol and RPBE it's scaled evenly to that method's own bulk volume, without being relaxed again. The self-consistent run, which gives the work function, has a Gaussian smearing of 0.06 eV, and k-points that span 60 Å or more. In its fixed potential we took the bands and their slopes at 111 k-points in r²SCAN. Our own script then continued each level linearly across its cell of that mesh, found the chemical potential at 300 K, and averaged the number of open channels over the electrons' energies. The bulk's values are calculated likewise, along the same direction. The nominal thickness is that of a layer that holds the conductor's atoms at the bulk's mean volume for an atom. The excess energy is at 0 K, over as much of the bulk crystal as its atoms make. 1 fΩ m² is 10⁻¹⁵ Ω m², and one quantum is 77.5 µS.", "structure_found_by": "It's a flat cut through the crystal. It keeps r²SCAN's bulk lattice along its plane, in the shortest repeat. PBEsol relaxed all its atoms, both as cut and from a shaken start with no symmetry. The shaken one ended no lower, to within 8 meV, so r²SCAN then relaxed the other. Longer repeats and other packings weren't searched, so it needn't be the lowest form, and a real film might reconstruct or break up. r²SCAN's relaxation has 0.1 eV of smearing, and k-points that span 40 Å or more. With those it also tried a start with parallel moments and one with mixed signs. The cell is 0.410 eV lower with moments, so it was relaxed again with them, and the other methods start from those. Each method's final run also started from larger moments, whose state is taken, with no further relaxation, if it's over 3 meV lower. Another magnetic order may be lower still.", "tests": "Our sums gave free electrons' exact conductance within 1% in one, two and three dimensions, but they can miscount at a node or a small gap, usually upwards, unless the mesh there is very fine. Several metals' bulk conductances are within about 1% of those that a second code, our DFT code, gave by another method, and CoSi's and CuAl2's within 3%. A finer mesh moved most tested bulks' by at most about 1%. In seven films, of Cu, Ru, Mo, NiAl, MoP, CoSi and NbAs, a cutoff of 600 eV, 5 Å more vacuum, denser k-points or a finer mesh for the bands moved r²SCAN's conductance by at most 1.1%, its excess energy by 0.4% and its work function by 0.03 eV (0.7%). ", "lab_check": "The conductance hasn't been checked against measurements. The work functions missed our check, on 24 clean faces of ten elements, in films of 1.5 nm or more, against Derry, Kern and Worth's recommended values (as arXiv:1902.07811 quotes them). On average r²SCAN's were 0.28 eV (5.9%) off, PBEsol's 0.20 eV (4.2%) and RPBE's 0.41 eV (8.7%), mostly too low, where our mark was 5%. Their changes between faces were 38 to 43% off, against a mark of 35%, though about 89% had the right sign.", "doubts": ["Some of these results are doubtful; see the notes after them."], "results": {"r²SCAN": {"ballistic_conductance_along": {"[11-20]": {"in_quanta_of_2e2_over_h_per_nm_of_width": 6.48, "per_area_of_the_cross_section_per_fOhm_m2": 0.265, "the_bulk's_per_fOhm_m2": 0.408, "over_the_bulk's": 0.649, "quanta_with_the_chemical_potential_shifted_by_eV": {"-0.2": 6.86, "-0.1": 7.02, "+0.1": 6.33, "+0.2": 7.94}, "percent_in_the_up_spin": 45, "conductivity_over_the_bulk's_if_all_states_had_one_lifetime": 0.721}, "[10-10]": {"in_quanta_of_2e2_over_h_per_nm_of_width": 6.32, "per_area_of_the_cross_section_per_fOhm_m2": 0.258, "the_bulk's_per_fOhm_m2": 0.402, "over_the_bulk's": 0.642, "quanta_with_the_chemical_potential_shifted_by_eV": {"-0.2": 6.58, "-0.1": 6.67, "+0.1": 6.25, "+0.2": 7.8}, "percent_in_the_up_spin": 46, "conductivity_over_the_bulk's_if_all_states_had_one_lifetime": 0.705}}, "density_of_states_at_the_chemical_potential_per_eV_and_atom_of_the_conductor": 0.423, "the_bulk's_density_of_states": 0.635, "work_function_eV": 4.06, "excess_energy_eV_per_atom": 0.171, "excess_energy_per_nominal_surface_J_m2": 2.08, "moments_in_the_atoms'_spheres_muB": {"least": -0.02, "most": 1.4, "sum": 4.1}}, "PBEsol": {"lengths_scaled_by": 0.9987, "ballistic_conductance_along": {"[11-20]": {"in_quanta_of_2e2_over_h_per_nm_of_width": 9.25, "per_area_of_the_cross_section_per_fOhm_m2": 0.378, "the_bulk's_per_fOhm_m2": 0.43, "over_the_bulk's": 0.879, "quanta_with_the_chemical_potential_shifted_by_eV": {"-0.2": 8.57, "-0.1": 8.31, "+0.1": 8.44, "+0.2": 7.9}, "percent_in_the_up_spin": 48, "conductivity_over_the_bulk's_if_all_states_had_one_lifetime": 0.787}, "[10-10]": {"in_quanta_of_2e2_over_h_per_nm_of_width": 8.98, "per_area_of_the_cross_section_per_fOhm_m2": 0.367, "the_bulk's_per_fOhm_m2": 0.424, "over_the_bulk's": 0.865, "quanta_with_the_chemical_potential_shifted_by_eV": {"-0.2": 8.28, "-0.1": 8.03, "+0.1": 8.37, "+0.2": 7.81}, "percent_in_the_up_spin": 49, "conductivity_over_the_bulk's_if_all_states_had_one_lifetime": 0.76}}, "density_of_states_at_the_chemical_potential_per_eV_and_atom_of_the_conductor": 0.692, "the_bulk's_density_of_states": 0.719, "work_function_eV": 4.16, "excess_energy_eV_per_atom": 0.196, "excess_energy_per_nominal_surface_J_m2": 2.39, "moments_in_the_atoms'_spheres_muB": {"least": -0.01, "most": 1.04, "sum": 2.47}}, "RPBE": {"lengths_scaled_by": 1.0118, "ballistic_conductance_along": {"[11-20]": {"in_quanta_of_2e2_over_h_per_nm_of_width": 7.92, "per_area_of_the_cross_section_per_fOhm_m2": 0.32, "the_bulk's_per_fOhm_m2": 0.417, "over_the_bulk's": 0.767, "quanta_with_the_chemical_potential_shifted_by_eV": {"-0.2": 8.01, "-0.1": 7.08, "+0.1": 7.75, "+0.2": 7.51}, "percent_in_the_up_spin": 47, "conductivity_over_the_bulk's_if_all_states_had_one_lifetime": 0.708}, "[10-10]": {"in_quanta_of_2e2_over_h_per_nm_of_width": 7.71, "per_area_of_the_cross_section_per_fOhm_m2": 0.311, "the_bulk's_per_fOhm_m2": 0.41, "over_the_bulk's": 0.759, "quanta_with_the_chemical_potential_shifted_by_eV": {"-0.2": 7.74, "-0.1": 6.86, "+0.1": 7.64, "+0.2": 7.43}, "percent_in_the_up_spin": 49, "conductivity_over_the_bulk's_if_all_states_had_one_lifetime": 0.695}}, "density_of_states_at_the_chemical_potential_per_eV_and_atom_of_the_conductor": 0.621, "the_bulk's_density_of_states": 0.732, "work_function_eV": 3.97, "excess_energy_eV_per_atom": 0.163, "excess_energy_per_nominal_surface_J_m2": 1.93, "moments_in_the_atoms'_spheres_muB": {"least": -0.01, "most": 1.19, "sum": 3.03}}}, "agreement_on_the_conductance_per_area": {"[11-20]": {"range_across_methods_as_percent_of_their_mean": 35, "it_is": "below the bulk's in every method"}, "[10-10]": {"range_across_methods_as_percent_of_their_mean": 35, "it_is": "below the bulk's in every method"}}, "inside_the_film": {"about": "In r²SCAN. The shares of the conductance along [11-20] weigh each state by its projections on the atoms' spheres, which favour d orbitals.", "layers": 9, "spacings_of_the_top_layers_in_the_bulk_and_here_A": [[2.107, 2.125], [2.107, 2.113], [2.107, 2.112]], "percent_of_the_conductance_by_layer_from_the_top": [["VSi2", 8.5], ["VSi2", 9.9], ["VSi2", 12.5], ["VSi2", 12.6], ["VSi2", 13.0], ["VSi2", 12.6], ["VSi2", 12.5], ["VSi2", 9.9], ["VSi2", 8.5]]}, "structure_in_r²SCAN": {"repeat_A": [[4.5326, 0.0, 0.0], [2.2663, 3.9254, 0.0]], "currents'_directions": {"[11-20]": [1.0, 0.0, 0.0], "[10-10]": [0.866, -0.5, 0.0]}, "atoms_A": [["Si", 3.432, 4.57, 7.462], ["Si", 5.633, 3.28, 7.462], ["V", 3.399, 1.963, 7.542], ["Si", 6.806, 5.2, 9.608], ["Si", 2.259, 2.65, 9.608], ["V", 4.533, 3.925, 9.625], ["Si", 3.37, 3.283, 11.727], ["Si", 5.695, 4.567, 11.727], ["V", 1.133, 1.963, 11.727], ["Si", 3.374, 4.562, 13.841], ["Si", 5.691, 3.288, 13.841], ["V", 3.399, 1.963, 13.836], ["Si", 6.799, 5.203, 15.95], ["Si", 2.266, 2.648, 15.95], ["V", 4.533, 3.925, 15.95], ["Si", 3.374, 3.288, 18.059], ["Si", 5.691, 4.562, 18.059], ["V", 1.133, 1.963, 18.064], ["Si", 3.37, 4.567, 20.173], ["Si", 5.695, 3.283, 20.173], ["V", 3.399, 1.963, 20.173], ["Si", 6.792, 5.2, 22.292], ["Si", 2.273, 2.65, 22.292], ["V", 4.533, 3.925, 22.275], ["Si", 3.432, 3.28, 24.438], ["Si", 5.633, 4.57, 24.438], ["V", 1.133, 1.963, 24.358]], "their_moments_muB": [-0.02, -0.02, 1.4, -0.02, -0.02, 0.18, -0.01, -0.01, 0.22, -0.01, -0.01, 0.19, -0.01, -0.01, 0.19, -0.01, -0.01, 0.19, -0.01, -0.01, 0.22, -0.02, -0.02, 0.18, -0.02, -0.02, 1.4]}, "notes_on_the_results": {"doubts": ["It has moments in r²SCAN, unlike the bulk in these runs. r²SCAN tends to overestimate a metal's moments, so they may be too large or spurious."]}, "run_times": ["r²SCAN relaxation of a bulk crystal, in VASP, 2 runs (9 atoms): 75 to 182 s each on 16 vCPUs (AMD EPYC, Intel Xeon).", "r²SCAN bands of a bulk crystal, in VASP (9 atoms): 498 s on 32 vCPUs (AMD EPYC).", "PBEsol relaxation of a bulk crystal, in VASP, 2 runs (9 atoms): 41 to 96 s each on 16 vCPUs (AMD EPYC).", "PBEsol bands of a bulk crystal, in VASP (9 atoms): 171 s on 32 vCPUs (AMD EPYC).", "RPBE relaxation of a bulk crystal, in VASP, 2 runs (9 atoms): 20 to 122 s each on 16 vCPUs (AMD EPYC, Intel Xeon).", "RPBE bands of a bulk crystal, in VASP (9 atoms): 220 s on 32 vCPUs (AMD EPYC).", "PBEsol relaxation of a film, in VASP, 2 runs (27 atoms): 449 to 985 s each on 32 vCPUs (AMD EPYC).", "r²SCAN relaxation of a film, in VASP, 2 runs (27 atoms): 766 to 1,149 s each on 32 vCPUs (AMD EPYC, Intel Xeon).", "r²SCAN single point of a film, in VASP, 3 runs (27 atoms): 1,333 to 8,178 s each on 32 vCPUs (AMD EPYC, Intel Xeon).", "r²SCAN relaxation of a film, in VASP, which ended unfinished (27 atoms): 4,232 s on 32 vCPUs (AMD EPYC).", "r²SCAN bands of a film, in VASP (27 atoms): 5,878 s on 32 vCPUs (AMD EPYC).", "r²SCAN single point of a bulk crystal, in VASP (9 atoms): 181 s on 16 vCPUs (AMD EPYC).", "PBEsol bands of a film, in VASP (27 atoms): 2,055 s on 32 vCPUs (Intel Xeon).", "PBEsol single point of a film, in VASP (27 atoms): 1,086 s on 32 vCPUs (AMD EPYC).", "PBEsol single point of a bulk crystal, in VASP (9 atoms): 67 s on 16 vCPUs (AMD EPYC).", "RPBE bands of a film, in VASP (27 atoms): 2,129 s on 32 vCPUs (AMD EPYC).", "RPBE single point of a film, in VASP (27 atoms): 1,058 s on 32 vCPUs (AMD EPYC).", "RPBE single point of a bulk crystal, in VASP (9 atoms): 120 s on 16 vCPUs (Intel Xeon)."]}